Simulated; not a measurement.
{"formula": "Pb2Bi2Te4S", "space_group": "P-3m1", "property": "effective masses", "method": {"name": "r²SCAN+rVV10 without spin–orbit coupling or phonons, as the bare bands' conductivity masses, averaged over each edge's carriers at 300 K", "program": "The DFT code and BoltzTraP2 26.3.1", "known_error": "In our tests on two lead chalcogenides, of whose gaps spin–orbit coupling takes much, masses without it were about four times the measured ones or more."}, "notes": ["A carrier's mass is the harmonic mean over directions.", "The distance to the next band is the least at one k-point, among the states within 0.1 eV of the edge.", "Coordinates of k are in the reciprocal axes of the conventional cell.", "The remaining notes are on the crystal's structure and ground state.", "The ground state's two gaps alone don't show whether spin–orbit coupling has inverted the bands.", "Without spin–orbit coupling, the gap in r²SCAN+rVV10 of a compound of Pb, Bi or Po can be far wider than the real one, as it is in PbTe and Bi₂Te₃.", "With spin–orbit coupling a gap in r²SCAN+rVV10 is usually too narrow, unless the bands are inverted, so it needn't be nearer the real one than the gap without."], "caution": "Some of these results are doubtful; see the notes after them.", "structure": {"cell": {"a": 4.394, "c": 17.651}, "sites": [["Pb", "2d", "1/3", "2/3", 0.0914], ["Bi", "2c", 0, 0, 0.3189], ["Te", "2d", "1/3", "2/3", 0.4154], ["Te", "2d", "1/3", "2/3", 0.797], ["S", "1a", 0, 0, 0]], "relaxed_in": "r²SCAN+rVV10", "starting_structure": "a calculated one, made by putting other elements into a structure from the Materials Project or the Crystallography Open Database and relaxing it with the learned potential PET-OMat"}, "values": {"electron_mass_mₑ": 0.18, "electron_masses_by_direction_mₑ": {"in the ab plane": 0.13, "along c": 0.68}, "electron_density_of_states_mass_mₑ": 0.2, "effective_density_of_conduction_states_at_300_K_per_cm3": 2.3e+18, "conduction_bottom_at": "Γ", "distance_to_the_next_conduction_band_eV": 0.37, "hole_mass_mₑ": 0.38, "hole_masses_by_direction_mₑ": {"in the ab plane": 0.28, "along c": 1.5}, "hole_density_of_states_mass_mₑ": 0.35, "effective_density_of_valence_states_at_300_K_per_cm3": 5.1e+18, "valence_top_at": "Γ", "distance_to_the_next_valence_band_eV": 0.37}, "ground_state": {"method": "r²SCAN+rVV10", "program": "dft", "energy_above_hull_meV_per_atom": 10, "magnetic_order": "none"}, "notes_on_the_results": {"notes": ["Spin–orbit coupling, which is left out, takes much of HSE06's gap, so the real masses may be far from these, and even several times lighter.", "Spin–orbit coupling may invert these bands, which would make these masses false.", "With spin–orbit coupling the valence top is at a point near k = (0, 0, 0.33), so the holes' masses may differ from these."]}, "run_times": {"this_property": ["r²SCAN+rVV10 single point with band energies (9 atoms, 98 k-points, bands at 27 k-points): 6 s on 4 vCPUs (AMD EPYC).", "r²SCAN+rVV10 single point with band energies, 5 runs (9 atoms, 98 k-points): from 11 s (bands at 254 k-points) to 47 s (bands at 320 k-points) on 16 vCPUs, summing to 1.8 min.", "BoltzTraP2, band interpolation and Boltzmann transport (9 atoms, 5 bands, 652 irreducible k-points): 22 s on 4 vCPUs (AMD EPYC).", "Together these used 31 vCPU-minutes."]}}